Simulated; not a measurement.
{"material": "amorphous Cr₅₀Al₂₅C₂₅", "nominal_atomic_percent": {"Al": 25.0, "C": 25.0, "Cr": 50.0}, "how_its_cells_were_made": "The learned potential PET-MAD-S 1.6 cooled 6 melts of about 96 atoms (starting temperature 2600 to 2800 K) at 70 to 78 K/ps, with its pressure corrected to DFT's, to 45% of their starting temperature, and then to 300 K in a few ps. VASP, in r²SCAN at one k-point, without spin, then relaxed each glass's atoms and volume at 0 K. So fast a quench leaves more disorder than a real glass has, and the composition may really crystallise or unmix.", "cell": "Number 6 of 6. One cell's values scatter about the glass's.", "atoms_in_the_cell": {"Al": 24, "C": 24, "Cr": 48}, "structure": {"method": "A learned potential's quench, relaxed in r²SCAN by VASP.", "cubic_cell_side_angstrom": 10.186, "positions_angstrom": {"Al": [[8.99, 7.16, 6.52], [1.33, 6.19, 5.4], [1.33, 8.43, 6.68], [3.19, 4.07, 4.57], [0.45, 4.39, 3.36], [9.62, 9.81, 5.19], [7.74, 9.41, 3.35], [9.25, 6.84, 3.76], [3.78, 1.13, 3.15], [9.3, 4.63, 5.6], [6.31, 1.44, 3.35], [0.84, 3.43, 7.35], [3.21, 6.19, 9.7], [8.86, 2.12, 3.36], [0.7, 9.61, 10.04], [3.85, 10.11, 0.81], [2.04, 2.71, 1.91], [7.05, 3.47, 5.1], [8.6, 9.82, 7.67], [0.76, 2.3, 5.09], [2.44, 0.33, 5.13], [6.43, 0.16, 1.03], [1.29, 0.72, 7.49], [5.33, 8.02, 0.05]], "C": [[9.06, 1.61, 5.27], [3.46, 4.64, 2.48], [6.24, 8.0, 4.2], [8.03, 4.27, 0.83], [5.03, 5.29, 9.98], [2.28, 4.96, 7.9], [9.87, 9.83, 3.01], [4.2, 3.38, 6.51], [0.74, 1.46, 0.9], [6.78, 6.57, 6.6], [3.53, 6.1, 5.27], [3.68, 7.55, 2.84], [4.7, 7.91, 8.03], [9.03, 0.18, 9.56], [6.28, 5.48, 2.79], [5.47, 2.91, 1.17], [7.59, 3.21, 8.29], [1.72, 7.33, 8.48], [3.34, 2.78, 9.25], [0.25, 5.35, 9.85], [3.88, 0.27, 8.91], [8.35, 7.3, 0.81], [0.88, 6.92, 2.16], [5.31, 0.8, 6.49]], "Cr": [[2.34, 8.3, 1.65], [7.01, 6.02, 0.11], [2.99, 8.63, 9.03], [7.26, 8.67, 5.81], [8.08, 4.6, 2.94], [7.02, 7.22, 2.28], [3.14, 8.1, 4.8], [5.17, 5.03, 6.06], [5.17, 9.74, 4.85], [9.08, 4.05, 9.32], [5.03, 8.88, 2.72], [6.93, 7.85, 8.13], [0.56, 5.91, 7.83], [5.99, 2.59, 7.34], [1.03, 8.42, 3.81], [2.42, 6.17, 3.24], [0.94, 7.12, 0.03], [3.74, 1.7, 7.5], [5.9, 0.02, 8.2], [10.08, 1.8, 9.29], [4.02, 4.22, 8.22], [5.16, 7.55, 6.05], [8.9, 6.71, 9.15], [2.33, 1.35, 9.79], [8.78, 2.43, 7.0], [5.5, 6.01, 8.17], [7.28, 2.58, 1.36], [5.02, 1.83, 9.71], [9.33, 5.72, 1.31], [4.84, 2.21, 5.13], [1.68, 5.16, 1.27], [7.63, 5.04, 7.48], [1.46, 0.17, 2.29], [7.94, 8.86, 9.97], [3.93, 3.83, 0.67], [5.25, 3.83, 2.98], [1.7, 3.97, 9.51], [4.94, 6.49, 3.91], [9.7, 8.34, 1.74], [4.58, 6.1, 1.66], [3.2, 6.66, 7.21], [6.4, 3.86, 9.66], [9.17, 0.62, 1.33], [3.77, 9.48, 7.05], [7.54, 1.45, 9.23], [9.84, 3.17, 1.23], [7.29, 0.86, 5.67], [7.09, 6.09, 4.75]]}}, "density": {"method": "The volume that VASP's r²SCAN gave after the learned potential's quench.", "known_error": "Against 31 measured amorphous metals it was 3% high on average, and its root-mean-square error in a change was 9%.", "g_per_cm3": 5.39}, "resistivity": {"method": "Calculated by the Kubo–Greenwood formula, in r²SCAN without spin, by our plane-wave PAW DFT code, at 500 eV on a shifted 3×3×3 mesh. The formula's delta function is broadened to a half-width of 0.1 eV at 1/e of its height. The conductivity is averaged over the axes. The structure is VASP's relaxed one, with no thermal motion, so the temperature enters only by the Fermi function. Spin–orbit coupling, localisation beyond the cell, and a real sample's impurities, voids and surfaces are left out.", "known_error": "It narrowly missed our bar on 93 measured amorphous metals with under 40% of Mn, Fe and Co. It was about 10% low on average, and the root-mean-square error of the logarithm was 26% (32% among films), against 53% for one constant. By a split made afterwards, the 71 that are based on transition metals give 21% against 28%, with 83% of clearly different pairs in the right order, where our bar is 85%. All ten that measure over 300 µΩ cm came out at 0.4 to 0.7 of that. Only one of the 93 held nitrogen, and none was a boride or phosphide of an early transition metal.", "cautions": ["Some of these results are doubtful; see the notes after them."], "at_300_k_microohm_cm": 202.0, "at_other_broadenings_microohm_cm": {"0.05 eV": 206.0, "0.2 eV": 194.0, "0.4 eV": 179.0}, "notes_on_the_results": {"cautions": ["In this cell, the program found no broadening at which the conductivity is level at 300 K.", "The ten checked alloys that were calculated at over 200 µΩ cm came out at 0.5 to 1.4 of their measured values, and mostly too low."]}}, "density_of_states": {"method": "Our sums over the same levels, in r²SCAN without spin, by our plane-wave PAW DFT code, each broadened by exp(−x²/s²) with s = 0.15 eV, and counting both spins.", "known_error": "It wasn't checked against measurements. A measured Sommerfeld coefficient is larger than the bare one, by the electrons' coupling to vibrations and spins.", "at_the_fermi_level_per_ev_and_atom": 0.65}, "run_times": ["r²SCAN ground state and Kubo–Greenwood sums in our DFT code (96 atoms): 105 s on 16 vCPUs (AMD EPYC)."]}